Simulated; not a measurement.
{"formula": "ZrO2", "space_group": "Pca2_1", "property": "point defect", "of": {"defect": "C on O's site", "site": ["O", "4a", 0.1342, 0.4323, 0.3582]}, "method": {"name": "r²SCAN supercell at one k-point, searched from several starting structures in PBEsol, corrected for its size, and set against HSE06's band edges, with the energies of the states that are stable or nearly so from a larger supercell of 192 atoms", "program": "VASP 6.6.1, with our DFT code for the band edges and the permittivity, and pydefect 0.10.1 for the correction", "known_error": "Twenty-four acceptors' levels were 0.26 eV from measured ones on average, and mostly too deep; formation energies were 0.5 eV off for Schottky and Frenkel pairs, nearly all in halides, and a like calculation of neutral oxygen vacancies was 0.8 eV off; those tests had no larger supercell, with which 21 acceptors' error fell from 0.22 to 0.16 eV."}, "notes": ["The remaining notes are on the crystal's structure and ground state.", "The gap in r²SCAN is typically 20 to 30% too narrow, by our tests."], "structure": {"cell": {"a": 5.287, "b": 5.073, "c": 5.098}, "sites": [["Zr", "4a", 0.0306, 0.2336, 0], ["O", "4a", 0.1342, 0.4323, 0.3582], ["O", "4a", 0.2294, 0.9637, 0.7512]], "relaxed_in": "r²SCAN", "starting_structure": "a calculated one from the Materials Project"}, "values": {"host_band_gap_eV": 5.5, "stable_charges": [4, 3, 2, 1, -1, -2], "further_charges_may_be_stable": true, "transition_levels": [{"charges": "+4/+3", "above_valence_band_eV": 2.41, "below_conduction_band_eV": 3.08}, {"charges": "+3/+2", "above_valence_band_eV": 2.65, "below_conduction_band_eV": 2.84}, {"charges": "+2/+1", "above_valence_band_eV": 2.95, "below_conduction_band_eV": 2.54}, {"charges": "+1/-1", "above_valence_band_eV": 2.97, "below_conduction_band_eV": 2.53}, {"charges": "-1/-2", "above_valence_band_eV": 3.26, "below_conduction_band_eV": 2.24}], "formation_energy_with_fermi_level_at_valence_band_top_eV": {"+4": -6.62, "+3": -4.2, "+2": -1.55, "+1": 1.4, "0": 4.38, "-1": 7.33, "-2": 10.59}, "formation_energy_with_fermi_level_in_mid_gap_eV": 3.94, "growth_for_these_energies": {"favours_the_defect": "most", "chemical_potentials_from_elements_at_0_K_eV": {"C": 0.0, "O": -4.58}, "in_equilibrium_with": ["elemental C", "solid ZrC from the Materials Project"]}, "unpaired_electrons": {"+4": 0, "+3": 1, "+2": 0, "+1": 1, "-1": 1, "-2": 0}, "capture_of_a_carrier": {"charge_before": 3, "captures": "electron", "zero_phonon_line_eV": 2.84, "relaxation_energy_eV": 1.11, "mean_phonon_energy_meV": 68, "huang_rhys_factor": 16.3, "classical_barrier_to_nonradiative_capture_eV": 0.67, "emission_peak_if_radiative_eV": 1.73, "emission_width_at_300_K_eV": 0.7}}, "ground_state": {"method": "r²SCAN", "program": "our DFT code", "energy_above_hull_meV_per_atom": 17, "magnetic_order": "none"}, "notes_on_the_results": {"notes": ["Charges from +4 to −2 were calculated, in a supercell of 96 atoms whose images lie 10.6 Å apart. There, at one mean-value k-point, away from Γ, VASP relaxed 96 defect structures with PBEsol, and then, with r²SCAN, the best at each charge that the defect held. A relaxation stops, often at its first step in the second functional, once it is predicted to gain under 4 meV more in the first or 8 meV in the second, and that gain is counted. One that runs out of steps may have up to 50 meV left. The size correction (after Kumagai and Oba) uses a static permittivity of 22 to 28 by axis. Each of two sites of O had its own search through the charges. The numbers here are for the site O1, on which the defect costs least in r²SCAN, to within 0.05 eV, at a charge of +2.", "Aligned by the mean electrostatic potential, HSE06's valence-band top lies 0.73 eV below r²SCAN's, and its conduction-band bottom 0.38 eV above r²SCAN's, whose gap is 4.39 eV with the supercell's settings. Unless it is said below, a deep level stays put while those edges move, so its depth changes by that edge's shift.", "With r²SCAN, VASP also relaxed the states that are stable or nearly so in a larger supercell, of 192 atoms whose images lie 14.4 Å apart, and corrected them likewise. That changed their energies by +0.23 eV at +4, +0.10 eV at +3, +0.02 eV at +2, −0.02 eV at +1, −0.02 eV at 0, −0.01 eV at −1 and +0.03 eV at −2. The results include those changes, while the structures, the relaxation that follows a capture and any other state's energy are the first cell's. Counting from the valence-band top, the first cell alone gave (+4/+3) at 2.54 eV; (+3/+2) at 2.74 eV; (+2/−1) at 2.97 eV; (−1/−2) at 3.22 eV. A still larger cell might move (+4/+3) by up to as much again, either way.", "The level (+1/−1) takes more than one electron at once, but there the charge 0 lies 0.01 eV higher, so near that a negative U isn't shown.", "At a charge of −2, it has 4 Zr at 2.08 to 2.33 Å, where O had 3 Zr at 2.04 to 2.16 Å, and lies 0.5 Å off the site. At a charge of −1, with one unpaired electron and 59% of the atoms' spin on one C, it has 3 Zr at 2.11 to 2.20 Å, where O had 3 Zr at 2.04 to 2.16 Å. At a charge of +1, with one unpaired electron and 46% of the atoms' spin on one C, it has 1 O at 1.40 Å and 1 Zr at 2.23 Å, where O had 3 Zr at 2.04 to 2.16 Å, and lies 0.6 Å off the site, and one O atom has moved 0.8 Å towards the defect's site. At a charge of +2, it has 2 O at 1.44 to 1.51 Å, where O had 3 Zr at 2.04 to 2.16 Å, and lies 1.6 Å off the site. At a charge of +3, with one unpaired electron and 49% of the atoms' spin on one C, it has 2 O at 1.39 Å, where O had 3 Zr at 2.04 to 2.16 Å, and lies 1.6 Å off the site.", "At a charge of +3 the defect can capture an electron from the conduction-band bottom, which frees 2.84 eV. The atoms then move, by 2.1 amu^½ Å in mass-weighted distance, and give 1.11 eV to phonons, so the emission peaks at 1.73 eV. Of that relaxation, 0.27 eV is the correction for the cell's size, mostly for the ions' polarisation beyond it. The motion and its forces are only those within the cell. By the forces that set off that motion, the phonons' mean energy is 68 meV, and so the Huang–Rhys factor is 16. That makes the band 0.65 eV wide at half its height in the cold, and 0.70 eV at 300 K. The two states' parabolas cross 0.67 eV up, which is the classical barrier to capture without light. Any error in HSE06's gap passes into these energies. Stiff modes rule the phonons' mean energy, so the Huang–Rhys factor is a lower bound. The electron is taken from its band's edge, though by this method it first traps itself in this crystal, by perhaps 0.28 eV, which would lower the zero-phonon line by as much. In our tests in GaN, this method's emission peaks were 0.15 to 0.9 eV too low.", "The levels on the other site are only for information, and are from r²SCAN's energies in the first supercell, counted from HSE06's valence-band top. On O2 it costs 0.03 eV less in mid-gap, and has (+4/+2) at 2.81 eV; (+2/−2) at 2.91 eV.", "O₂ is taken as no richer than at 1000 K and 1 bar, and all else is at 0 K. With the Fermi level less than 1.65 eV above the valence-band top, or less than 0.20 eV below the conduction-band bottom, its energy is below zero, so it would form until it had pushed the Fermi level back.", "Its structure at a charge of +4 isn't described here, and may differ by bonds that are broken or made. No charge more positive than +4 was calculated, though it may reach one, so a level may be missing, and the formation energy too high. Only the nearest neighbours are listed, so longer bonds may be left out. An element's sites are numbered in the order in which the structure lists them. HSE06 often makes so wide a gap too narrow, by a few tenths of an eV or, in the widest, by over 2 eV, so levels may lie further from one edge or both than is given, and one just inside the true gap may be missed. The edges' error also passes into the formation energies of charged states, and of those with a shallow or localised carrier.", "The remaining notes are on the crystal's structure and ground state.", "The crystal lies 17 meV per atom above another structure of this formula, a measured one (COD 2300296) in space group P2_1/c."]}, "run_times": {"this_property": ["Our DFT code, r²SCAN single point (12 atoms, 72 k-points): 4 s on 4 vCPUs (AMD EPYC).", "Our DFT code, HSE06 single point with band energies (12 atoms, 36 k-points, bands at 8 k-points): 55 s on 16 vCPUs (Intel Xeon).", "Our DFT code, r²SCAN single point with band energies (12 atoms, 128 k-points, bands at 4 k-points): 6 s on 4 vCPUs (AMD EPYC).", "Our DFT code, r²SCAN DFPT Γ-point phonons, permittivity and Born charges with their ground state (12 atoms, 72 k-points, further k-points of its own for the field's response): 13 s on 16 vCPUs (AMD EPYC).", "pydefect, finite-size charge corrections, 92 runs: 2 to 3 s each on 4 vCPUs, summing to 3.8 min.", "Its runs, timed or not, include those on the perfect crystal, and any on an element, but not those behind its hull of competing phases."]}}